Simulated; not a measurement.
{"material": "amorphous Zn₆₆Ga₃₄ oxide", "nominal_atomic_percent": {"Ga": 15.67, "O": 53.92, "Zn": 30.41}, "how_its_cells_were_made": "The learned potential PET-MAD-S 1.6 cooled 6 melts of about 102 atoms (starting temperature 2700 to 3400 K) at 66 to 210 K/ps, with its pressure corrected to DFT's, to 45% of their starting temperature, and then to 300 K in a few ps. VASP, in r²SCAN+rVV10 without spin, then relaxed each glass's atoms and volume at 0 K. Springs kept the hot anions from pairing. So fast a quench leaves more disorder than a real glass has, and the composition may really crystallise or unmix.", "cells": 6, "density": {"method": "The volume that VASP's r²SCAN+rVV10 gave after the learned potential's quench.", "known_error": "It was 4% from the measured density (root mean square) in 45 oxide glasses and dense films.", "g_per_cm3": 5.33}, "thermal_conductivity": {"method": "Calculated by the harmonic theory of Allen and Feldman, in r²SCAN+rVV10 without spin, by our plane-wave PAW DFT code. That relaxed each cell's atoms again at its volume, to 0.003 eV/Å, and found its force constants by perturbation theory, at 500 eV and Γ. They were interpolated to 4×4×4 wavevectors, with the long-ranged forces of the Born charges. A mode's diffusivity sums its couplings to the others by the heat flux, and we gave that sum's delta function a Gaussian's standard deviation of 0.93 to 0.98 meV, which is four spacings of the lower half of the modes. The modes have Bose–Einstein statistics, and the structure is frozen at every temperature. Anharmonicity, the long free paths of sound waves, any electrons' heat and a film's interfaces are left out.", "known_error": "It usually reads low, and it failed its check on films. For about 55 bulk oxide glasses at room temperature, it gave a median 0.8 of the measured value, and 0.65 to 1.1 for eight in ten. About a quarter of those were measured as diffusivities, which we multiplied by our own heat capacities. For 19 oxide and nitride films the median was 0.8 too, but that range was 0.5 to 1.6, and it predicted the changes between one laboratory's films no better than assuming none. In–Zn and In–Ga–Zn oxides read 0.45 to 0.75, and no oxide of Hf or Zr could be checked. Other temperatures are nearly unchecked, and the cold values can be much lower still, as Si₃N₄'s was at 100 K.", "numerical_tests": "In tests on three to fourteen oxide cells each, other k-points, a higher cutoff or HSE06 moved the value at 300 K by under 2%. Twice the atoms moved Al₂O₃'s by 2%, and SiO₂'s by −1 ± 8%. VASP's force constants, with our own sum, agreed within 3% in two cells.", "at_300_k_w_per_m_k": 0.762, "its_standard_error_over_the_cells": 0.01, "by_cell_at_300_k_w_per_m_k": {"1": 0.791, "2": 0.773, "3": 0.72, "4": 0.767, "5": 0.741, "6": 0.779}, "thermal_diffusivity_at_300_k_mm2_per_s": 0.289, "by_temperature_w_per_m_k": {"100 K": 0.463, "150 K": 0.588, "200 K": 0.669, "250 K": 0.724, "300 K": 0.762, "400 K": 0.807, "500 K": 0.832, "600 K": 0.847}}, "minimum_thermal_conductivity": {"method": "Cahill and Pohl's formula, for comparison, with the speeds of sound from Voigt's averages of VASP's r²SCAN+rVV10 elastic constants. For those a learned potential proposed how the ions follow a strain.", "known_error": "For about 75 oxides and nitrides, the value at 300 K was a median 1.0 times the measured one, and 0.7 to 1.6 for eight in ten. Such cells' Young's moduli average about a fifth under the measured ones, so the speeds are probably a tenth low.", "longitudinal_and_transverse_speeds_km_per_s": [5.01, 2.54], "at_300_k_w_per_m_k": 0.94, "at_high_temperature_w_per_m_k": 1.1}, "thermodynamics": {"method": "Our harmonic sums over the same r²SCAN+rVV10 modes of our DFT code, at constant volume.", "known_error": "They weren't checked against measurements. They leave out anharmonicity, expansion, the glass transition and the configurational entropy.", "heat_capacity_j_per_g_k": {"100 K": 0.231, "150 K": 0.327, "200 K": 0.401, "250 K": 0.455, "300 K": 0.494, "400 K": 0.544, "500 K": 0.572, "600 K": 0.589}, "vibrational_entropy_at_300_k_j_per_k_and_mole_of_atoms": 22.3, "zero_point_energy_mev_per_atom": 62.6}, "vibrations": {"method": "Our sums over the same harmonic r²SCAN+rVV10 modes and Allen–Feldman diffusivities of our DFT code, with the cells pooled. A participation ratio is 1 where all atoms share a mode's energy equally.", "known_error": "They weren't checked against measurements. In four cells of various glasses, VASP's wavenumbers agreed within about 5 cm⁻¹ (root mean square). So small a cell describes the lowest band poorly, and overstates a localised mode's participation ratio.", "columns": ["per cent of the modes", "their mean diffusivity in mm²/s", "per cent of the conductivity at 300 K", "their mean participation ratio at Γ", "per cent of the infrared intensity at Γ, by the Born charges of every cell"], "by_wavenumber_per_cm": {"0 to 50": [1.9, 0.815, 6.7, 0.18, 0.2], "50 to 100": [10.2, 0.426, 19.0, 0.31, 1.2], "100 to 150": [13.4, 0.389, 22.3, 0.36, 2.1], "150 to 200": [10.0, 0.357, 14.9, 0.4, 3.3], "200 to 250": [8.3, 0.299, 10.0, 0.41, 4.1], "250 to 300": [7.3, 0.213, 6.0, 0.36, 5.6], "300 to 350": [6.3, 0.162, 3.7, 0.29, 8.7], "350 to 400": [5.3, 0.156, 2.8, 0.22, 10.9], "400 to 450": [4.9, 0.163, 2.5, 0.18, 14.2], "450 to 500": [5.5, 0.188, 3.0, 0.2, 13.8], "500 to 550": [6.0, 0.183, 2.9, 0.21, 12.0], "550 to 600": [5.9, 0.171, 2.5, 0.19, 8.8], "600 to 650": [5.5, 0.153, 1.9, 0.15, 6.0], "650 to 700": [4.8, 0.118, 1.1, 0.12, 4.7], "700 to 750": [3.2, 0.087, 0.5, 0.08, 3.0], "750 to 800": [1.3, 0.027, 0.1, 0.03, 1.1], "800 to 850": [0.3, 0.017, 0.0, 0.02, 0.4]}}, "dielectric_response": {"method": "Perturbation theory in r²SCAN+rVV10 by our DFT code, on a shifted 2×2×2 mesh, with the ions' part from the harmonic modes at Γ. One soft mode can dominate that part in a cell, so these are medians over every cell.", "known_error": "These weren't themselves checked against measurements. In 356 oxide cells both constants were a median 2% above those of a method in VASP, whose static constant erred by about 25% against measured oxides. That one was 1.6 to 1.8 times too high for five of nine films with much La or Zr, and only 0.4 to 0.6 of the four highest measured constants, those of Nb₂O₅, SrTa₂O₆, LaLuO₃ and a bismuth borate.", "electronic_dielectric_constant": 3.89, "static_dielectric_constant": 12.0, "mean_born_charges_e": {"Ga": 2.83, "O": -2.0, "Zn": 2.08}}, "notes_on_the_results": {"remarks": ["2 of the 6 melts showed Bragg peaks at first, and ended amorphous only when cooled again, faster."]}, "run_times": ["r²SCAN+rVV10 relaxation, perturbation theory with a field and Allen–Feldman sums in our DFT code, 6 runs (102 atoms): 594 to 748 s each on 16 vCPUs (AMD EPYC, Intel Xeon)."]}